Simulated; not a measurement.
{"formula": "PbCO3", "space_group": "Pnma", "property": "point defect", "of": {"defect": "F on O's site", "site": ["O", "8d", 0.0906, 0.0351, 0.8155]}, "method": {"name": "r²SCAN supercell at one k-point, searched from several starting structures in PBEsol, corrected for its size, and set against HSE06's band edges", "program": "VASP 6.6.1, with our DFT code for the band edges and the permittivity, and pydefect 0.10.1 for the correction"}, "notes": ["Charges from +1 to −1 were calculated, in a supercell of 80 atoms whose images lie 10.5 Å apart. There, at one mean-value k-point, away from Γ, VASP relaxed twelve defect structures with PBEsol, and then, with r²SCAN, the best at each charge that the defect held. A relaxation stops, often at its first step in the second functional, once it is predicted to gain under 4 meV more in the first or 8 meV in the second, and that gain is counted. One that runs out of steps may have up to 50 meV left. The size correction (after Kumagai and Oba) uses a static permittivity of 20 to 34 by axis. Of two sites it is on the one that is lowest at a charge of +1, by 0.03 eV in PBEsol. Its other charges were started only there, and on another site its levels may differ.", "Only the nearest neighbours are listed, so longer bonds may be left out. In such a compound of Pb, HSE06's gap may be too wide as well as too narrow, and the levels' depths err with it. The edges' error also passes into the formation energies of charged states, and of those with a shallow or localised carrier.", "The remaining notes are on the crystal's structure and ground state.", "The gap in r²SCAN is typically 20 to 30% too narrow, by our tests.", "With spin–orbit coupling a gap in r²SCAN is usually too narrow, so it needn't be nearer the real one than the gap without."], "structure": {"cell": {"a": 6.094, "b": 5.189, "c": 8.529}, "sites": [["Pb", "4c", 0.2459, 0.25, 0.0831], ["C", "4c", 0.0886, 0.25, 0.7397], ["O", "4c", 0.097, 0.25, 0.5888], ["O", "8d", 0.0906, 0.0351, 0.8155]], "relaxed_in": "r²SCAN", "starting_structure": "a calculated one from the Materials Project"}, "values": {"host_band_gap_eV": 4.63, "stable_charges": [1, -1], "transition_levels": [{"charges": "+1/-1", "above_valence_band_eV": 3.17, "below_conduction_band_eV": 1.46}], "formation_energy_with_fermi_level_at_valence_band_top_eV": {"+1": -1.2, "0": 2.4, "-1": 5.14}, "formation_energy_with_fermi_level_in_mid_gap_eV": 1.12, "growth_for_these_energies": {"favours_the_defect": "most", "chemical_potentials_from_elements_at_0_K_eV": {"F": -3.2, "O": -2.05}, "in_equilibrium_with": ["elemental C", "solid CO₂ from the Materials Project", "solid Pb₂(CO₃)F₂ from the Materials Project"]}, "capture_of_a_carrier": {"charge_before": -1, "captures": "hole", "zero_phonon_line_eV": 2.73, "relaxation_energy_eV": 1.29, "mean_phonon_energy_meV": 84, "huang_rhys_factor": null, "classical_barrier_to_nonradiative_capture_eV": 0.41, "emission_peak_if_radiative_eV": 1.45, "emission_width_at_300_K_eV": 0.8}}, "ground_state": {"method": "r²SCAN", "program": "our DFT code", "energy_above_hull_meV_per_atom": 0, "magnetic_order": "none"}, "notes_on_the_results": {"notes": ["Aligned by the mean electrostatic potential, HSE06's valence-band top lies 0.52 eV below r²SCAN's, and its conduction-band bottom 0.30 eV above r²SCAN's, whose gap is 3.81 eV with the supercell's settings. These values leave out spin–orbit coupling, which narrows the ground state's gap by 0.27 eV. Unless it is said below, a deep level stays put while those edges move, so its depth changes by that edge's shift.", "The level (+1/−1) takes more than one electron at once (negative U), and there the charge 0 lies 0.43 eV higher.", "At a charge of +1, it has 1 C at 1.45 Å, where O had 1 C at 1.29 Å. At a charge of −1, it has 3 Pb at 2.37 to 2.54 Å and 4 O at 2.58 to 2.86 Å, where O had 1 C at 1.29 Å, 2 O at 2.23 Å and 1 Pb at 2.67 Å (of which 1 C is now 3.12 Å away), and lies 0.9 Å off the site, and one C atom has moved 1.0 Å away from the defect's site.", "At a charge of −1 the defect can capture a hole from the valence-band top, which frees 2.73 eV. The atoms then move, by 5.2 amu^½ Å in mass-weighted distance, and give 1.29 eV to phonons, so the emission peaks at 1.45 eV. Of that relaxation, 0.36 eV is the correction for the cell's size, mostly for the ions' polarisation beyond it. The motion and its forces are only those within the cell. By the forces that set off that motion, the phonons' mean energy is 84 meV, and so the Huang–Rhys factor is 15. That makes the band 0.77 eV wide at half its height in the cold, and 0.80 eV at 300 K. The two states' parabolas cross 0.41 eV up, which is the classical barrier to capture without light. Any error in HSE06's gap passes into these energies. This capture is at the level (0/−1), 2.73 eV above the valence-band top and 1.90 eV below the conduction-band bottom. That isn't among the levels above, since the state at a charge of 0 misses being stable by 0.43 eV where it comes nearest. In that state, with one unpaired electron and 84% of the atoms' spin on one C, two O and one Pb, it has 3 Pb at 2.39 to 2.51 Å, 4 O at 2.62 to 2.82 Å and 1 C at 2.89 Å, where O had 1 C at 1.29 Å, 2 O at 2.23 Å and 2 Pb at 2.67 Å, and lies 0.7 Å off the site, and one C atom has moved 1.0 Å away from the defect's site. Stiff modes rule the phonons' mean energy, and far softer ones the atoms' motion, so that Huang–Rhys factor can't be trusted. The hole is taken from its band's edge, though by this method it first traps itself in this crystal, by 0.83 eV, which would lower the zero-phonon line by as much. In our tests in GaN, this method's emission peaks were 0.15 to 0.9 eV too low.", "F₂ and O₂ are taken as no richer than at 1000 K and 1 bar, and all else is at 0 K. With the Fermi level less than 1.20 eV above the valence-band top its energy is below zero, so it would form until it had pushed the Fermi level back. The supercell's shape and volume were held, and the strain around this F reaches its images, so the formation energies may be too high or too low.", "The remaining notes are on the crystal's structure and ground state.", "The crystal's relaxation began in space group P2_1/c with 20 atoms in the primitive cell, and ended within 0.03 Å of the higher symmetry of space group Pnma."], "on_the_method": {"known_error": "Twenty donors' levels were 0.15 eV from measured ones on average, but the seven deeper than 0.1 eV were 0.4 off and the worst 1.4; formation energies were 0.5 eV off for Schottky and Frenkel pairs, nearly all in halides, and a like calculation of neutral oxygen vacancies was 0.8 eV off."}}, "run_times": {"this_property": ["Our DFT code, r²SCAN single point, 2 runs (20 atoms): 13 s (36 k-points) and 24 s (144 k-points) on 4 vCPUs (AMD EPYC).", "Our DFT code, HSE06 single point with band energies (20 atoms, 24 k-points, bands at 1 k-point): 44 s on 16 vCPUs (AMD EPYC).", "Our DFT code, r²SCAN single point with band energies (20 atoms, 90 k-points, bands at 4 k-points): 19 s on 4 vCPUs (AMD EPYC).", "Our DFT code, r²SCAN DFPT Γ-point phonons, permittivity and Born charges with their ground state (20 atoms, 36 k-points, further k-points of its own for the field's response): 36 s on 16 vCPUs (AMD EPYC).", "pydefect, finite-size charge corrections, 12 runs: 2 s each on 4 vCPUs, summing to 24 s.", "Its runs, timed or not, include those on the perfect crystal, and any on an element, but not those behind its hull of competing phases."]}}